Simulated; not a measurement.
{"formula": "Ca2VO4", "space_group": "Pbam", "property": "band gap", "method": {"name": "HSE06, without phonons or spin–orbit coupling", "program": "dft", "known_error": "In our tests on seven magnetic oxides of Ti or V, HSE06's gap was 0.9 to 2.2 eV wider than the measured one."}, "notes": ["The least direct gap is taken within one spin.", "HSE06's band edges were sought on its k-mesh, at points where the ground state's bands lie at or near their edges, and where its own levels pointed to a narrower gap. So a place that symmetry doesn't fix is usually taken from those bands, and is only rough.", "Excitations within a partly filled d shell can absorb light far below this gap.", "Coordinates of k are in the reciprocal axes of the conventional cell.", "The remaining notes are on the crystal's structure and ground state.", "r²SCAN+U can choose the wrong magnetic order, or give one to a crystal that really has none.", "A U can give moments to a compound with one d electron that really has none, as it does the metal SrVO₃, and VO₂, whose ions really pair."], "caution": "The crystal's structure or ground state is in some doubt; see the notes after the results.", "values": {"band_gap_eV": 3.15, "gap_type": "indirect", "valence_top_at": "near k = (0.47, 0.04, 0.22)", "conduction_bottom_at": "zone-boundary point k = (0, 0, 0.5)", "least_direct_gap_eV": 3.29, "least_direct_gap_at": "near k = (0.47, 0.04, 0.22)", "sizes_of_the_largest_moments_within_atomic_spheres_μB": {"V": 0.8}}, "structure": {"cell": {"a": 5.656, "b": 9.23, "c": 3.188}, "sites": [["Ca", "4g", 0.0807, 0.3203, 0], ["V", "2b", 0, 0, 0.5], ["O", "4g", 0.2173, 0.0499, 0], ["O", "4h", 0.1223, 0.8149, 0.5]], "relaxed_in": "r²SCAN+U (U = 1 eV on V)", "starting_structure": "a calculated one from the Open Quantum Materials Database"}, "ground_state": {"method": "r²SCAN+U", "program": "dft", "energy_above_hull_meV_per_atom": 22, "band_gap_eV": 1.57, "magnetic_order": "ferromagnetic", "kind_of_order_is_decided_in_this_method": false}, "notes_on_the_results": {"notes": ["Both edges belong to the majority spin.", "The remaining notes are on the crystal's structure and ground state.", "Another structure of this formula, one built by analogy with a form of Ca₂MnO₄, in space group I4_1/acd, lies 12 meV per atom below the crystal.", "The magnetic order is undecided, since the lowest states are too close to rank with confidence."]}, "run_times": {"this_property": ["HSE06 single point with band energies (14 atoms, 48 k-points, bands at 1 k-point, spin-polarised): 76 s on 16 vCPUs (Intel Xeon)."]}}